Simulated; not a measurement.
{"formula": "NbCoRhPd", "space_group": "Pmmm", "property": "plasma frequency and Fermi velocity", "method": {"name": "r²SCAN", "program": "The DFT code and BoltzTraP2 26.3.1", "known_error": "In our tests on 28 metals, its plasma frequencies missed the measured ones by 13% in the median and were mostly too high, most of all in the magnets Fe and FeSn, at 1.7 and 2.6 times the measured."}, "notes": ["BoltzTraP2 interpolated the bands from 2028 irreducible k-points. The sums over the Fermi surface are at 300 K, without spin–orbit coupling. The plasma frequency is Drude's, unscreened. All electrons are taken to have one mean free path λ, which isn't calculated. Correlations that make electrons heavier are left out.", "These are the figures of the magnetic order that is given, and can change much with that order.", "The remaining notes are on the crystal's structure and ground state.", "r²SCAN puts the magnetic metals Cr, Fe and Co too low in energy beside many of their compounds, so one that has been made can seem unstable, most of all where that element is among its competing phases.", "r²SCAN can give a metal moments that are too large, or that the real one lacks, and can choose the wrong order."], "values": {"plasma_frequency_eV": 3.52, "rms_fermi_velocity_1e5_m_per_s": 3.96, "resistivity_times_mean_free_path_1e-16_ohm_m2": 19.5, "lowest_plasma_frequency_eV": 2.61, "highest_plasma_frequency_eV": 4.0, "resistivity_times_mean_free_path_along_best_axis_1e-16_ohm_m2": 14.0, "resistivity_times_mean_free_path_along_worst_axis_1e-16_ohm_m2": 39.7}, "structure": {"cell": {"a": 3.748, "b": 3.827, "c": 3.926}, "sites": [["Nb", "1a", 0, 0, 0], ["Co", "1d", 0.5, 0, 0.5], ["Rh", "1f", 0.5, 0.5, 0], ["Pd", "1g", 0, 0.5, 0.5]], "relaxed_in": "r²SCAN", "starting_structure": "a calculated one from the Alexandria database"}, "ground_state": {"method": "r²SCAN", "program": "dft", "energy_above_hull_meV_per_atom": 64, "magnetic_order": "antiferromagnetic"}, "notes_on_the_results": {"notes": ["The plasma frequency is 4.00 eV along a, 3.79 along c and 2.61 along b, with a root mean square of 3.52. On their own k-mesh, these sums have 0.43 states per eV and atom at the Fermi level.", "The resistivity times λ is 14.0 × 10⁻¹⁶ Ω m² along a, 17.5 along c and 39.7 along b, with a harmonic mean of 19.5."]}, "run_times": {"this_property": ["r²SCAN single point with band energies, 11 runs (8 atoms, 800 k-points, spin-polarised): from 16 s (bands at 125 k-points) to 36 s (bands at 507 k-points) on 16 vCPUs, summing to 4.1 min.", "BoltzTraP2, band interpolation and Boltzmann transport, 4 runs (8 atoms, 14 bands): from 7 s (125 irreducible k-points) to 30 s (2,028 irreducible k-points) on 4 vCPUs (AMD EPYC), summing to 61 s.", "Together these used 70 vCPU-minutes."]}}